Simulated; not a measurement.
{"formula": "Zr2Ta", "space_group": "C2/m", "property": "electric field gradients and quadrupole couplings", "method": {"name": "r²SCAN", "program": "dft", "known_error": "In our tests on 74 crystals, 83 quadrupole couplings of various elements lay typically 10% from the measured ones, and within 25% four times in five, though small ones can be far off."}, "notes": ["The gradients are for atoms at rest. Vzz is the tensor's principal value of largest size. A coupling is the size of eQVzz/h, for the isotope's tabulated quadrupole moment Q (Stone, IAEA, INDC(NDS)-0833, 2021). A site's number counts its element's sites in the structure's order.", "Spin–orbit coupling is left out, which can move the gradients at and beside Ta. In our tests it moved some heavy elements' by next to nothing, and Bi's in Bi₂Se₃ by over half."], "caution": "Some of these results are doubtful; see the notes after them.", "structure": {"cell": {"a": 10.979, "b": 3.492, "c": 7.06, "beta": 106.94}, "sites": [["Zr", "4i", 0.0104, 0, 0.2516], ["Zr", "4i", 0.3143, 0, 0.3757], ["Ta", "4i", 0.3352, 0, 0.9557]], "relaxed_in": "r²SCAN", "starting_structure": "a calculated one from the Alexandria database"}, "values": {"sites": {"Zr1": {"Vzz_1e21_V_per_m2": 2.33, "asymmetry": 0.01, "isotope": "91Zr", "quadrupole_coupling_size_MHz": 9.94, "highest_NQR_line_MHz": 2.98}, "Zr2": {"Vzz_1e21_V_per_m2": 7.59, "asymmetry": 0.56, "isotope": "91Zr", "quadrupole_coupling_size_MHz": 32.3, "highest_NQR_line_MHz": 9.19}, "Ta": {"Vzz_1e21_V_per_m2": 9.01, "asymmetry": 0.35, "Vzz_axis": "at 71° to its shortest bond (to Ta)", "isotope": "181Ta", "quadrupole_coupling_size_MHz": 690, "highest_NQR_line_MHz": 146}}}, "ground_state": {"method": "r²SCAN", "program": "dft", "energy_above_hull_meV_per_atom": 106, "magnetic_order": "none"}, "notes_on_the_results": {"notes": ["By Löwdin's projections, Ta's d orbitals hold 4.13 electrons, and dxy + dx²−y² − (dxz + dyz)/2 − dz² is +0.06, with z along the axis of Vzz. These counts move charge from anions to cations, so they compare only between sites with like neighbours, and to about 0.03 electron. A positive imbalance makes Vzz more positive, but uneven p orbitals, which aren't counted, often outweigh it.", "At Zr1 and Zr2, a coarser mesh of k-points may change the gradient by up to a quarter, or by 0.04 × 10²¹ V/m² where it is small."]}, "run_times": {"this_property": ["r²SCAN single point with electric field gradients, 2 runs (6 atoms): 15 s (1,620 k-points) and 29 s (3,240 k-points) on 16 vCPUs (AMD EPYC).", "r²SCAN single point (6 atoms, 784 k-points): 29 s on 4 vCPUs (AMD EPYC).", "Together these used 14 vCPU-minutes."]}}